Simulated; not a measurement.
{"formula": "AlP3O9", "space_group": "P2_1/c", "property": "vacancy", "of": {"defect": "Al vacancy", "charge": 0}, "method": {"name": "r²SCAN supercell, relaxed in a fixed cell", "program": "dft", "known_error": "In 25 pure metals the vacancy's energy was 0.3 eV from the measured one on average and up to 1.1 eV off, and five vacancies other than O's in compounds with a gap were 0.2 to 1.1 eV too low; no alloy or metallic compound was checked, and of magnetic compounds only two oxides, whose O vacancies were 0.3 and 0.9 eV too high."}, "notes": ["It is in a supercell of 104 atoms that repeats every 8.9 Å.", "In the compound the chemical potential of Al is at most its element's, and wherever it is lower, the vacancy costs less by as much.", "Only the neutral defect was calculated, though in a crystal with a gap a charged one may cost less.", "The remaining notes are on the crystal's structure and ground state.", "The gap in r²SCAN is typically 20 to 30% too narrow, by our tests."], "caution": "Some of these results are doubtful; see the notes after them.", "structure": {"cell": {"a": 6.108, "b": 15.115, "c": 8.218, "beta": 105.13}, "sites": [["Al", "4e", 0.1149, 0.1381, 0.3768], ["P", "4e", 0.1451, 0.0443, 0.718], ["P", "4e", 0.2013, 0.1627, 0.017], ["P", "4e", 0.4154, 0.6128, 0.2096], ["O", "4e", 0.0548, 0.0151, 0.3395], ["O", "4e", 0.0655, 0.1542, 0.142], ["O", "4e", 0.1497, 0.0764, 0.9024], ["O", "4e", 0.1652, 0.1216, 0.6111], ["O", "4e", 0.1746, 0.2416, 0.9076], ["O", "4e", 0.1945, 0.6581, 0.1447], ["O", "4e", 0.3743, 0.5121, 0.2536], ["O", "4e", 0.4226, 0.1148, 0.3972], ["O", "4e", 0.4656, 0.1523, 0.1084]], "relaxed_in": "r²SCAN", "starting_structure": "a measured one from the Crystallography Open Database"}, "values": {"formation_energy_with_its_atom_put_in_its_element_eV": 16.02, "the_same_with_no_atom_moved_eV": 17.0, "element_as": "fcc Al (space group Fm-3m)", "change_of_net_moment_muB": 3.0}, "ground_state": {"method": "r²SCAN", "program": "dft", "energy_above_hull_meV_per_atom": 0, "magnetic_order": "none"}, "notes_on_the_results": {"notes": ["Those differ slightly, which adds to the error of any difference between the runs, and can by itself fail a check.", "Relaxing moves the nearest atoms: 6 O by between 0.01 Å inwards and 0.60 Å outwards. The distances that shorten by 0.4 Å or more, to under 3.6 Å, are 1 O–P from 3.57 to 2.94 Å, 1 O–P from 3.75 to 3.10 Å, 1 O–P from 3.67 to 3.27 Å, 1 O–O from 3.71 to 2.88 Å, 1 O–O from 3.75 to 3.06 Å, 1 O–O from 4.09 to 3.10 Å and 8 more, which may include new bonds. One further O atom moves by 0.8 Å.", "The crystal's gap in r²SCAN is 6.80 eV, and the vacancy leaves 2.0 electrons in it, about 0.4 eV above the valence band, and 3.0 empty states in it, about 1.2 eV above the valence band (from 1.0 to 1.4 eV in this cell). Further filled levels lie up to about 0.3 eV above the valence band.", "Many real oxides, nitrides and halides trap a hole on one or two anions beside a cation's vacancy, and a functional without exact exchange tends to spread it. So such a vacancy's empty levels may lie much deeper in the gap, and nothing here shows that it is a shallow acceptor.", "A learned potential (PET-OMat) gave DFT its first guess. It also pushed the atoms around this vacancy to look for other minima, and the lowest that it reached in that way led DFT to the same energy as another starting structure. From the undistorted crystal, DFT reached the same energy. Eight further starting structures for DFT had a new bond between two of the vacancy's anions, or one anion moved into the empty site. Those gave no clearly lower form. Also relaxed: the same site from a starting structure with an anion in the empty site, 2.16 eV higher (its largest move is O's 1.78 Å, its shortest new contact is O–O at 1.44 Å and its highest filled level lies about 1.3 eV above the valence band); the same site from a starting structure with an anion in the empty site, 2.88 eV higher (its largest move is O's 1.76 Å, its shortest new contact is O–O at 1.44 Å and its highest filled level lies about 1.0 eV above the valence band); the same site from a starting structure with an anion in the empty site, 2.92 eV higher (its largest move is O's 1.88 Å, its shortest new contact is O–O at 1.44 Å and its highest filled level lies about 1.4 eV above the valence band)."]}, "run_times": {"this_property": ["The learned potential PET-OMat, relaxations of a supercell with a vacancy (103 atoms, 1 defect position): 5.5 min on 16 vCPUs (AMD EPYC).", "r²SCAN relaxation in a fixed cell, 30 runs (4 k-points): from 29 s (103 atoms, spin-polarised, 2 steps) to 2.0 min (103 atoms, spin-polarised, 11 steps) on 16 vCPUs, summing to 29 min.", "r²SCAN single point, 25 runs: from 13 s (52 atoms, 24 k-points) to 77 s (103 atoms, 12 k-points, spin-polarised) on 16 vCPUs (AMD EPYC), summing to 14 min.", "r²SCAN single point (52 atoms, 8 k-points): 17 s on 4 vCPUs (AMD EPYC).", "r²SCAN single point, 14 runs (103 atoms, 4 k-points, spin-polarised): 2.2 to 4.5 min each on 16 vCPUs (AMD EPYC), summing to 36 min.", "Together these used 23 vCPU-hours.", "Its runs, timed or not, include those on the perfect crystal, but not any shared ones behind its element's energy."]}}